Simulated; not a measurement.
{"formula": "ScZr6N8", "space_group": "Fm-3m", "property": "Bader charges", "method": {"name": "r²SCAN, with Bader's analysis of the density", "program": "our DFT code", "known_error": "In our tests on over 100 crystals, our DFT code's and VASP's mean charges of an element differed by 0.01 e in the median, and by about 0.3 e at most, in perchlorates, where our DFT code's match a calculation with all the electrons."}, "notes": ["Sites are numbered by element in the order of the structure's list, and are given only where an element's atoms differ by 0.05 e or more.", "A Bader charge is not an oxidation state: in a salt it's usually smaller, and in an alloy it also counts how the atoms share the space.", "Our own script averages the atoms' charges, and gives any maximum of the density on a bond between two like atoms of a non-metal or metalloid to those atoms.", "Electrons between the atoms, as in an electride, count as an atom's unless the density has a maximum there."], "values": {"mean_charges_e": {"Sc": 1.83, "Zr": 2.16, "N": -1.85}, "charges_of_unlike_sites_e": {"N1": -1.95, "N2": -1.81}, "mean_basin_volumes_Å3": {"Sc": 8.1, "Zr": 11.2, "N": 13.9}}, "structure": {"cell": {"a": 9.078}, "sites": [["Sc", "4a", 0, 0, 0], ["Zr", "24d", 0, 0.25, 0.25], ["N", "8c", 0.25, 0.25, 0.25], ["N", "24e", 0.2407, 0, 0]], "relaxed_in": "r²SCAN", "starting_structure": "a calculated one from the Alexandria database"}, "ground_state": {"method": "r²SCAN", "program": "our DFT code", "energy_above_hull_meV_per_atom": 28, "magnetic_order": "none"}, "run_times": {"this_property": ["Our DFT code, r²SCAN single point with Bader charges (15 atoms, 8×8×8 k-mesh): 15 s on 4 vCPUs (AMD EPYC)."]}}